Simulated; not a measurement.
{"film": "amorphous Ga–Zn oxide (Ga:Zn = 1:1)", "defect": "one added H", "method": "Plane-wave PAW DFT in VASP 6.6.1, with the potentials In_d, Ga_d_GW, Zn, O and H, at 450 eV, in a periodic amorphous cell of about 72 metal atoms, made self-consistent at the one k-point (¼, ¼, ¼). Each run begins with a rough one in PBEsol, which in a charged cell gives a BRMIX warning, as it starts from neutral atoms. Every run is a single point at a structure that r²SCAN relaxed in our DFT code, in a cell that a learned potential had quenched. A defect's structure is a minimum from a search about one site. It needn't be the lowest there, nor its charge the stable one. The cell has one defect for about 100 O, and a uniform background cancels any charge. Its O are matched to the perfect film's by the least movement, which also names any vacant site, and a distance from the defect is from the nearest of that site and its H. r²SCAN and LAK are meta-GGAs, and HSE06 is a screened hybrid. A shift is a core electron's binding energy, as XPS sees it, less its element's mean in the perfect cell. An initial-state shift has no hole, and is that of the depth of r²SCAN's 1s level, for the metals too. A shift with the hole comes from the cost in total energy of taking an electron from one atom's O 1s, In 3d, Ga 2p or Zn 2p shell and out of the cell, while the valence electrons relax, without spin, and the atoms and the other core electrons are held. That cost less the 1s level's depth is set against its mean over eight O, or two atoms of that metal, drawn at random from the perfect cell, and the difference is added to the initial-state shift. A defect's cell is aligned with the perfect one on the levels of the half of the atoms that lie furthest from the defect. The atoms described are any hydroxyl's O, the nearest metal to any H on metal and, where electrons are trapped, the nearby metal or pair of metals whose spheres gain most s electrons in r²SCAN. Beside an H, those must also match the metals that hold the electrons in our DFT code. If that leaves no O or no metal, the most changed one is added, which is that within 4 Å whose 1s level the defect moves most, up or down. In, Ga and Zn count as bonded to O within 2.65, 2.35 and 2.5 Å, and to H within 2.45, 2.2 and 2.25, and H to O within 1.3.", "film's_making": "The film is modelled by 8 cubic, periodic and stoichiometric cells of 162 atoms, with no surface and no hydrogen of their own. A learned potential cooled each from a melt, at 10 K/ps from 1,900 to 700 K, at no pressure. r²SCAN relaxed the cells to zero pressure, though a cube keeps a shear stress of about 1 GPa, and aged them: it put a vacancy (neutral, and +2) or a proton at each O, or a hydride beside each metal atom, relaxed, undid that and relaxed again, and kept any form that was over 0.04 eV lower with no O–O or metal–metal bond. A wider search can still find lower ones. A sputtered or ALD film isn't made so, and its structure may differ.", "known_errors": "An initial-state shift can have the wrong sign beside a defect: in our first 450 or so defects, r²SCAN's hole added 0.4 to 1.0 eV at a hydroxyl, and took 0.3 to 1.0 eV from a metal with trapped electrons, 0.2 ± 0.1 from a hydride's metal and 0.1 ± 0.2 from an O beside a vacancy. Beside a charged defect that was alone, with no free carriers, the shifts would be roughly 0.2 eV higher for each positive charge and lower for each negative one, which can be 100% of them, and that isn't added. The few drawn atoms leave the zero of the shifts with a hole unsure by about 0.04 eV, or 8% of a shift of 0.5 eV. In five defects' cells, a cutoff of 600 eV or four k-points moved r²SCAN's shifts by at most 0.01 eV, or 2% of their mean size. Between gases, such shifts were within about 5% of those of PySCF with all electrons, though each metal had only two or three gases. No larger cell was tried, and no second code has repeated a film.", "lab_check": "Against hydroxyls' measured O 1s shifts in eight crystalline hydroxides and oxyhydroxides, r²SCAN's were 14% (0.16 eV) off on average, mostly too small, which passes our bar of 25%. LAK's and HSE06's were 12% off. In amorphous InGaZnO₄, ZnGa₂O₄ and ZnAl₂O₄, seven separations of O 1s from a metal's line, less the same in that metal's own oxide, were 92% (0.23 eV) off in r²SCAN, which misses that bar, though the sources themselves scatter by 0.1 to 0.3 eV. The shifts of metal–metal bonds in GaSe and InSe had the right sign and were 33% too small, but are too few for a test. No shift at a vacancy or a hydride was checked.", "series": "XPS shifts: added H atoms in amorphous Ga–Zn oxide (Ga:Zn = 1:1)", "cell": {"name": "cell 3, site 78", "atoms_with_no_defect": "Ga36 Zn36 O90", "side_Å": 12.71, "film's_density_g/cm³": 5.17}, "charge": "+1", "hydrogen_is": "a hydroxyl", "atoms_within_4_Å_of_the_defect_or_described_below,_by_their_numbers_in_this_cell,_xyz_in_Å": "H 162: 0.00 0.00 0.00; O 156: -0.86 0.08 0.47; O 141: 1.07 -0.86 -1.47; Zn 43: -2.05 -0.54 -1.21; Zn 56: -0.83 1.92 1.35; Zn 68: -0.64 -1.19 2.10; O 95: 2.79 0.85 -0.17; O 78: 0.44 2.93 0.31; Ga 6: 0.02 -2.25 -2.01; Zn 46: 1.77 2.29 -0.89; Ga 17: 2.83 -0.76 -1.00; O 133: -1.00 -0.78 -2.92; Zn 38: 0.58 0.25 -3.19; O 81: 1.02 -2.07 2.33; O 100: -1.73 -2.58 -1.21; O 91: 1.07 1.97 -2.77; Zn 48: 1.45 -3.20 0.85; O 154: -2.29 -2.23 1.90; O 157: 3.00 -2.34 -0.03; O 139: -3.54 0.61 -1.41; O 72: -0.95 -0.20 3.80; O 115: -0.09 2.46 3.12; O 152: 0.82 -3.78 -1.00", "atoms": [{"line": "O 1s of atom 156", "is": "a hydroxyl's O", "neighbours_(and_how_many_O_each_metal_has)": "Zn at 2.04 Å (4 O), Zn at 2.08 Å (4 O), Zn at 2.15 Å (4 O); H at 0.983 Å", "from_the_defect_Å": 0.98, "in_the_perfect_film": "Zn at 1.89 Å (4 O), Zn at 1.90 Å (4 O), Zn at 1.91 Å (4 O)", "moved_from_there_Å": 0.4, "initial-state_shift_in_r²SCAN_eV": 1.09, "of_which_the_change_from_the_perfect_film_eV": 1.89, "shift_with_the_hole_eV": {"r²SCAN": 1.5, "LAK": 1.59, "HSE06": 1.53}}, {"line": "Zn 2p of atom 43", "is": "the most changed metal within 4 Å", "neighbours": "O at 1.89, 2.02, 2.06 and 2.15 Å; nearest metal Ga at 2.80 Å", "from_the_defect_Å": 2.44, "in_the_perfect_film": "O at 1.90, 1.93, 2.04 and 2.29 Å; nearest metal Ga at 2.84 Å", "moved_from_there_Å": 0.29, "initial-state_shift_in_r²SCAN_eV": 0.43, "of_which_the_change_from_the_perfect_film_eV": 0.52, "shift_with_the_hole_eV": {"r²SCAN": 0.57, "LAK": 0.59, "HSE06": 0.58}}], "other_atoms_within_4_Å": {"columns": "the atom (and its neighbours), its distance from the defect in Å, its initial-state shift in r²SCAN, and the change in that from the perfect film, in eV", "rows": ["O 141 (Ga2Zn) 2.01 -0.44 0.36", "Zn 56 (4 O) 2.49 -0.09 0.47", "Zn 68 (4 O) 2.49 -0.14 0.42", "O 95 (GaZn2) 2.92 -0.87 0.08", "O 78 (GaZn2) 2.97 -0.52 0.05", "Ga 6 (5 O) 3.02 0.06 0.16", "Zn 46 (4 O) 3.02 -0.78 0.02", "Ga 17 (4 O) 3.10 -0.47 0.17", "O 133 (GaZn3) 3.19 -0.21 0.12", "Zn 38 (4 O) 3.26 -0.43 0.19", "O 81 (Zn3) 3.28 -0.52 0.04", "O 100 (GaZn3) 3.33 0.49 0.33", "O 91 (GaZn2) 3.56 -0.74 0.01", "Zn 48 (4 O) 3.61 0.15 0.02", "O 154 (Zn4) 3.72 -0.05 0.27", "O 157 (Ga2Zn) 3.81 -0.12 0.03", "O 139 (GaZn2) 3.86 -0.13 0.29", "O 72 (Ga2Zn) 3.93 0.01 0.15", "O 115 (GaZn2) 3.97 -0.33 0.07", "O 152 (Ga2Zn2) 4.00 0.53 0.10"]}, "initial-state_shifts_in_r²SCAN_of_the_cell's_89_O_other_than_a_hydroxyl's": {"mean_change_from_the_perfect_film_of_the_13_within_4_Å_eV": 0.15, "greatest_eV": {"here": 1.07, "at_the_same_sites_in_the_perfect_film": 1.06}, "number_over_+0.8_eV": {"here": 6, "at_the_same_sites_in_the_perfect_film": 5}}, "rough_addition_to_the_shifts_beside_the_defect_if_it_were_alone,_with_no_background_or_free_carriers,_as_a_point_charge_in_the_film's_calculated_static_permittivity_eV": 0.24, "mean_seconds_for_one_hole_on_16_vCPUs,_with_the_last_two_starting_from_r²SCAN's_orbitals": {"the start in PBEsol": 262, "r²SCAN": 324, "LAK": 330, "HSE06": 2604}, "run_times": ["r²SCAN ground state, with core levels and field gradients, in VASP, 2 runs (162 to 163 atoms): 385 to 532 s each on 16 vCPUs (Intel Xeon).", "single points with a core hole in r²SCAN, then LAK, then HSE06, in VASP, 2 runs (163 atoms): 2,994 to 4,048 s each on 16 vCPUs (AMD EPYC, Intel Xeon).", "LAK ground state, with core levels and field gradients, in VASP (163 atoms): 468 s on 16 vCPUs (Intel Xeon).", "HSE06 ground state, with core levels and field gradients, in VASP (163 atoms): 2,888 s on 16 vCPUs (Intel Xeon)."]}